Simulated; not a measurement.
{"formula": "Ba2MgO2Cl2", "space_group": "I4/mmm", "property": "effective masses", "method": {"name": "r²SCAN without spin–orbit coupling or phonons, as the bare bands' conductivity masses, averaged over each edge's carriers at 300 K", "program": "The DFT code and BoltzTraP2 26.3.1", "known_error": "In our tests against HSE06 with spin–orbit coupling, r²SCAN's mean masses were 8% off for the electrons of 12 semiconductors and 13% off for the holes of nine, which were mostly too light."}, "notes": ["A carrier's mass is the harmonic mean over directions.", "The distance to the next band is the least at one k-point, among the states within 0.1 eV of the edge.", "Values are capped at 50 mₑ. A heavier mass is only rough, and the interpolation's noise can make it far too light.", "Coordinates of k are in the reciprocal axes of the conventional cell.", "The remaining notes are on the crystal's structure and ground state.", "The gap in r²SCAN is typically 20 to 30% too narrow, by our tests."], "values": {"electron_mass_mₑ": 0.51, "electron_masses_by_direction_mₑ": {"in the ab plane": 0.44, "along c": 0.8}, "electron_density_of_states_mass_mₑ": 0.53, "effective_density_of_conduction_states_at_300_K_per_cm3": 9.7e+18, "conduction_bottom_at": "zone-boundary point k = (0, 0, 1)", "distance_to_the_next_conduction_band_eV": 0.66, "hole_mass_mₑ": 2.5, "hole_masses_by_direction_mₑ": {"in the ab plane": 1.6, "along c": "over 50"}, "hole_density_of_states_mass_mₑ": 4.1, "effective_density_of_valence_states_at_300_K_per_cm3": 2.1e+20, "valence_top_at": "zone-boundary point k = (0.5, 0.5, 0)", "distance_to_the_next_valence_band_eV": 0.4}, "structure": {"cell": {"a": 4.239, "c": 15.884}, "sites": [["Ba", "4e", 0, 0, 0.3907], ["Mg", "2a", 0, 0, 0], ["O", "4c", 0, 0.5, 0], ["Cl", "4e", 0, 0, 0.1773]], "relaxed_in": "r²SCAN", "starting_structure": "a calculated one from the Alexandria database"}, "ground_state": {"method": "r²SCAN", "program": "dft", "energy_above_hull_meV_per_atom": 52, "magnetic_order": "none"}, "notes_on_the_results": {"notes": ["Holes, whose edge lies at the zone-boundary point k = (0.5, 0.5, 0): 1.63 mₑ in the ab plane and over 21000 along c, with a harmonic mean of 2.45. Their density-of-states mass, with all bands and valleys, is 4.10 mₑ. At the edge's own wavevector, the next band lies 0.40 eV lower. Among the states within 0.1 eV of the edge, that vertical distance is no smaller."]}, "run_times": {"this_property": ["r²SCAN single point with band energies, 4 runs (7 atoms, 64 k-points): from 9 s (bands at 1 k-point) to 24 s (bands at 199 k-points) on 4 vCPUs (Intel Xeon), summing to 58 s.", "r²SCAN single point with band energies, 3 runs (7 atoms, 64 k-points): from 7 s to 11 s (both of those: bands at 320 k-points) on 16 vCPUs (Intel Xeon), summing to 26 s.", "BoltzTraP2, band interpolation and Boltzmann transport (7 atoms, 3 bands, 468 irreducible k-points): 16 s on 4 vCPUs (AMD EPYC).", "Together these used 12 vCPU-minutes."]}}